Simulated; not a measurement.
{"series": "the reactions of one bond (at Si5–Si120, one of the stack's own Si–Si bonds) in a stack of SiO₂ on Si(001) (model 2), by the reagent", "what_changes": "the reagent", "about": "These values are gathered from the members' own records, and the series may have further members that aren't given here. A pair of members is compared in the methods that have both. The methods disagree on it if two put it in opposite orders, each by more than any stated margin, and it's otherwise too close to tell if one is within that margin. Signs are counted likewise. A percentage is null where the mean size is within the margin. Agreement between methods doesn't show that they're right.", "quantities": [{"quantity": "the barrier from the start, in eV", "methods_and_checks": ["Plane-wave PAW DFT, with waves that fade out about a cutoff of 510 eV and end at 561, the one k-point (¼, ¼, ¼) and 0.01 eV of Gaussian smearing. A learned potential proposed each route, and r²SCAN and HSE06 each relaxed its ends and its elastic band, unless a member's note says otherwise. The other hybrids are single points on HSE06's path, and the other functionals on r²SCAN's. Each member has its own lowest route, so the partner atoms can differ, as well as what the series changes. A route has a start and an end. Each is this route's own local minimum, with the reactants or the products side by side, and their lowest form can lie well under it. Against 10 measured activation energies of H₂'s reaction with dangling bonds and of the H's loss, with zero-point terms, HSE06 was 0.35 eV off on average (16% of their size). That missed our marks, but beat predicting no change between like cases. The others' mean misses were: HISS 0.36 eV (17%), r²SCAN 0.39 eV (18%). At the Si and Ge of a channel, its barriers counted from H₂ in the gas were on average 0.33 eV too low (21%), and its energies to free an H atom 0.48 eV too high (18%). Some of the measured barriers count from H₂ dissolved in the oxide, which could move that first error by 0.1 eV (6%) either way. Those are all in Si, SiGe, SiC or SiO₂, and no other material's, passivant's or step's energy was checked."], "members": [{"member": "H that leaves", "note": "The step is Si–H–Si → Si–Si + H on a nearby anion, in a cell of charge +1. In r²SCAN another route's end, with the products placed otherwise, lies 0.27 eV under this one's, so the barrier from there is that much higher.", "HSE06": 1.46, "HISS": 1.67, "r²SCAN": 1.45}, {"member": "HCl", "note": "The step is Si–Si + HCl → Si–Cl + H–Si.", "HSE06": 0.92, "HISS": 1.04, "r²SCAN": 0.8, "r²SCAN+rVV10": 0.8, "RPBE": 0.75}, {"member": "HF", "note": "The step is Si–Si + HF → Si–F + H–Si. In HSE06 and r²SCAN the program warned that an end may lie above its minimum, which would make the barrier from it too low. In HSE06 the path dips at least 0.10 eV under its start on that side of the top, so the barrier from that dip is higher. In r²SCAN another route's start, with the reactants placed otherwise, lies 0.14 eV under this one's, so the barrier from there is that much higher.", "HSE06": 1.62, "HISS": 1.75, "r²SCAN": 1.5, "r²SCAN+rVV10": 1.52, "RPBE": 1.42}, {"member": "H₂", "note": "The step is Si–Si + H₂ → Si–H + H–Si.", "HSE06": 1.88, "HISS": 2.07, "r²SCAN": 1.84, "r²SCAN+rVV10": 1.84, "RPBE": 1.81}, {"member": "H₂O", "note": "The step is Si–Si + H₂O → Si–OH + H–Si.", "HSE06": 1.8, "HISS": 1.98, "r²SCAN": 1.75, "r²SCAN+rVV10": 1.75, "RPBE": 1.67}, {"member": "NH₃", "note": "The step is Si–Si + NH₃ → Si–NH₂ + H–Si. In HSE06 and r²SCAN the program warned that an end may lie above its minimum, which would make the barrier from it too low. In HSE06 the path passes a well of at least 0.35 eV, so it is more than one step, and only one of its tops was climbed. In HSE06 the path dips at least 0.35 eV under its start on that side of the top, so the barrier from that dip is higher. In r²SCAN the path passes a well of at least 0.32 eV, so it is more than one step, and only one of its tops was climbed. In r²SCAN the path dips at least 0.32 eV under its start on that side of the top, so the barrier from that dip is higher.", "HSE06": 1.88, "HISS": 1.94, "r²SCAN": 1.89, "r²SCAN+rVV10": 1.91, "RPBE": 1.94}], "agreement": {"margin": 0.05, "all methods": {"on_each_member's_sign": {"agree": 6, "disagree": 0}, "on_each_pair's_order": {"agree": 12, "disagree": 1, "too_close_to_tell": 2}}, "HISS against HSE06": {"on_each_member's_sign": {"agree": 6, "disagree": 0}, "on_each_pair's_order": {"agree": 13, "disagree": 0, "too_close_to_tell": 2}, "mean_difference": 0.148, "mean_absolute_difference_as_percent_of_the_mean_size": 9.3, "mean_absolute_difference_in_changes_between_members_as_percent_of_their_mean_size": 16.2}, "r²SCAN against HSE06": {"on_each_member's_sign": {"agree": 6, "disagree": 0}, "on_each_pair's_order": {"agree": 13, "disagree": 0, "too_close_to_tell": 2}, "mean_difference": -0.055, "mean_absolute_difference_as_percent_of_the_mean_size": 3.7, "mean_absolute_difference_in_changes_between_members_as_percent_of_their_mean_size": 15.9}, "r²SCAN+rVV10 against HSE06": {"on_each_member's_sign": {"agree": 5, "disagree": 0}, "on_each_pair's_order": {"agree": 9, "disagree": 0, "too_close_to_tell": 1}, "mean_difference": -0.056, "mean_absolute_difference_as_percent_of_the_mean_size": 4.2, "mean_absolute_difference_in_changes_between_members_as_percent_of_their_mean_size": 16.5}, "RPBE against HSE06": {"on_each_member's_sign": {"agree": 5, "disagree": 0}, "on_each_pair's_order": {"agree": 9, "disagree": 0, "too_close_to_tell": 1}, "mean_difference": -0.102, "mean_absolute_difference_as_percent_of_the_mean_size": 7.8, "mean_absolute_difference_in_changes_between_members_as_percent_of_their_mean_size": 28.4}}}, {"quantity": "the reverse barrier, in eV", "methods_and_checks": ["Plane-wave PAW DFT, with waves that fade out about a cutoff of 510 eV and end at 561, the one k-point (¼, ¼, ¼) and 0.01 eV of Gaussian smearing. A learned potential proposed each route, and r²SCAN and HSE06 each relaxed its ends and its elastic band, unless a member's note says otherwise. The other hybrids are single points on HSE06's path, and the other functionals on r²SCAN's. Each member has its own lowest route, so the partner atoms can differ, as well as what the series changes. A route has a start and an end. Each is this route's own local minimum, with the reactants or the products side by side, and their lowest form can lie well under it. Against 10 measured activation energies of H₂'s reaction with dangling bonds and of the H's loss, with zero-point terms, HSE06 was 0.35 eV off on average (16% of their size). That missed our marks, but beat predicting no change between like cases. The others' mean misses were: HISS 0.36 eV (17%), r²SCAN 0.39 eV (18%). At the Si and Ge of a channel, its barriers counted from H₂ in the gas were on average 0.33 eV too low (21%), and its energies to free an H atom 0.48 eV too high (18%). Some of the measured barriers count from H₂ dissolved in the oxide, which could move that first error by 0.1 eV (6%) either way. Those are all in Si, SiGe, SiC or SiO₂, and no other material's, passivant's or step's energy was checked."], "members": [{"member": "H that leaves", "note": "The step is Si–H–Si → Si–Si + H on a nearby anion, in a cell of charge +1. In r²SCAN another route's end, with the products placed otherwise, lies 0.27 eV under this one's, so the barrier from there is that much higher.", "HSE06": 0.68, "HISS": 0.83, "r²SCAN": 0.54}, {"member": "HCl", "note": "The step is Si–Si + HCl → Si–Cl + H–Si.", "HSE06": 1.51, "HISS": 1.7, "r²SCAN": 1.36, "r²SCAN+rVV10": 1.33, "RPBE": 1.26}, {"member": "HF", "note": "The step is Si–Si + HF → Si–F + H–Si. In HSE06 and r²SCAN the program warned that an end may lie above its minimum, which would make the barrier from it too low. In HSE06 the path dips at least 0.10 eV under its start on that side of the top, so the barrier from that dip is higher. In r²SCAN another route's start, with the reactants placed otherwise, lies 0.14 eV under this one's, so the barrier from there is that much higher.", "HSE06": 2.47, "HISS": 2.75, "r²SCAN": 2.38, "r²SCAN+rVV10": 2.35, "RPBE": 2.02}, {"member": "H₂", "note": "The step is Si–Si + H₂ → Si–H + H–Si.", "HSE06": 2.01, "HISS": 2.3, "r²SCAN": 1.9, "r²SCAN+rVV10": 1.87, "RPBE": 1.69}, {"member": "H₂O", "note": "The step is Si–Si + H₂O → Si–OH + H–Si.", "HSE06": 2.24, "HISS": 2.53, "r²SCAN": 2.2, "r²SCAN+rVV10": 2.18, "RPBE": 1.9}, {"member": "NH₃", "note": "The step is Si–Si + NH₃ → Si–NH₂ + H–Si. In HSE06 and r²SCAN the program warned that an end may lie above its minimum, which would make the barrier from it too low. In HSE06 the path passes a well of at least 0.35 eV, so it is more than one step, and only one of its tops was climbed. In HSE06 the path dips at least 0.35 eV under its start on that side of the top, so the barrier from that dip is higher. In r²SCAN the path passes a well of at least 0.32 eV, so it is more than one step, and only one of its tops was climbed. In r²SCAN the path dips at least 0.32 eV under its start on that side of the top, so the barrier from that dip is higher.", "HSE06": 2.0, "HISS": 2.17, "r²SCAN": 1.96, "r²SCAN+rVV10": 1.94, "RPBE": 1.8}], "agreement": {"margin": 0.05, "all methods": {"on_each_member's_sign": {"agree": 6, "disagree": 0}, "on_each_pair's_order": {"agree": 14, "disagree": 1}}, "HISS against HSE06": {"on_each_member's_sign": {"agree": 6, "disagree": 0}, "on_each_pair's_order": {"agree": 14, "disagree": 0, "too_close_to_tell": 1}, "mean_difference": 0.228, "mean_absolute_difference_as_percent_of_the_mean_size": 12.6, "mean_absolute_difference_in_changes_between_members_as_percent_of_their_mean_size": 10.3}, "r²SCAN against HSE06": {"on_each_member's_sign": {"agree": 6, "disagree": 0}, "on_each_pair's_order": {"agree": 14, "disagree": 0, "too_close_to_tell": 1}, "mean_difference": -0.095, "mean_absolute_difference_as_percent_of_the_mean_size": 5.2, "mean_absolute_difference_in_changes_between_members_as_percent_of_their_mean_size": 7.8}, "r²SCAN+rVV10 against HSE06": {"on_each_member's_sign": {"agree": 5, "disagree": 0}, "on_each_pair's_order": {"agree": 9, "disagree": 0, "too_close_to_tell": 1}, "mean_difference": -0.112, "mean_absolute_difference_as_percent_of_the_mean_size": 5.5, "mean_absolute_difference_in_changes_between_members_as_percent_of_their_mean_size": 14.8}, "RPBE against HSE06": {"on_each_member's_sign": {"agree": 5, "disagree": 0}, "on_each_pair's_order": {"agree": 9, "disagree": 0, "too_close_to_tell": 1}, "mean_difference": -0.312, "mean_absolute_difference_as_percent_of_the_mean_size": 15.2, "mean_absolute_difference_in_changes_between_members_as_percent_of_their_mean_size": 27.3}}}, {"quantity": "the reaction energy, in eV", "methods_and_checks": ["Plane-wave PAW DFT, with waves that fade out about a cutoff of 510 eV and end at 561, the one k-point (¼, ¼, ¼) and 0.01 eV of Gaussian smearing. A learned potential proposed each route, and r²SCAN and HSE06 each relaxed its ends and its elastic band, unless a member's note says otherwise. The other hybrids are single points on HSE06's path, and the other functionals on r²SCAN's. Each member has its own lowest route, so the partner atoms can differ, as well as what the series changes. A route has a start and an end. Each is this route's own local minimum, with the reactants or the products side by side, and their lowest form can lie well under it. Against 10 measured activation energies of H₂'s reaction with dangling bonds and of the H's loss, with zero-point terms, HSE06 was 0.35 eV off on average (16% of their size). That missed our marks, but beat predicting no change between like cases. The others' mean misses were: HISS 0.36 eV (17%), r²SCAN 0.39 eV (18%). At the Si and Ge of a channel, its barriers counted from H₂ in the gas were on average 0.33 eV too low (21%), and its energies to free an H atom 0.48 eV too high (18%). Some of the measured barriers count from H₂ dissolved in the oxide, which could move that first error by 0.1 eV (6%) either way. Those are all in Si, SiGe, SiC or SiO₂, and no other material's, passivant's or step's energy was checked."], "members": [{"member": "H that leaves", "note": "The step is Si–H–Si → Si–Si + H on a nearby anion, in a cell of charge +1. In r²SCAN another route's end, with the products placed otherwise, lies 0.27 eV under this one's, so the barrier from there is that much higher.", "HSE06": 0.77, "HISS": 0.84, "r²SCAN": 0.91}, {"member": "HCl", "note": "The step is Si–Si + HCl → Si–Cl + H–Si.", "HSE06": -0.59, "HISS": -0.65, "r²SCAN": -0.56, "r²SCAN+rVV10": -0.53, "RPBE": -0.51}, {"member": "HF", "note": "The step is Si–Si + HF → Si–F + H–Si. In HSE06 and r²SCAN the program warned that an end may lie above its minimum, which would make the barrier from it too low. In HSE06 the path dips at least 0.10 eV under its start on that side of the top, so the barrier from that dip is higher. In r²SCAN another route's start, with the reactants placed otherwise, lies 0.14 eV under this one's, so the barrier from there is that much higher.", "HSE06": -0.85, "HISS": -1.0, "r²SCAN": -0.87, "r²SCAN+rVV10": -0.83, "RPBE": -0.6}, {"member": "H₂", "note": "The step is Si–Si + H₂ → Si–H + H–Si.", "HSE06": -0.13, "HISS": -0.22, "r²SCAN": -0.06, "r²SCAN+rVV10": -0.03, "RPBE": 0.12}, {"member": "H₂O", "note": "The step is Si–Si + H₂O → Si–OH + H–Si.", "HSE06": -0.45, "HISS": -0.56, "r²SCAN": -0.46, "r²SCAN+rVV10": -0.43, "RPBE": -0.24}, {"member": "NH₃", "note": "The step is Si–Si + NH₃ → Si–NH₂ + H–Si. In HSE06 and r²SCAN the program warned that an end may lie above its minimum, which would make the barrier from it too low. In HSE06 the path passes a well of at least 0.35 eV, so it is more than one step, and only one of its tops was climbed. In HSE06 the path dips at least 0.35 eV under its start on that side of the top, so the barrier from that dip is higher. In r²SCAN the path passes a well of at least 0.32 eV, so it is more than one step, and only one of its tops was climbed. In r²SCAN the path dips at least 0.32 eV under its start on that side of the top, so the barrier from that dip is higher.", "HSE06": -0.12, "HISS": -0.23, "r²SCAN": -0.06, "r²SCAN+rVV10": -0.03, "RPBE": 0.13}], "agreement": {"margin": 0.05, "all methods": {"on_each_member's_sign": {"agree": 4, "disagree": 2}, "on_each_pair's_order": {"agree": 14, "disagree": 0, "too_close_to_tell": 1}}, "HISS against HSE06": {"on_each_member's_sign": {"agree": 6, "disagree": 0}, "on_each_pair's_order": {"agree": 14, "disagree": 0, "too_close_to_tell": 1}, "mean_difference": -0.075, "mean_absolute_difference_as_percent_of_the_mean_size": 20.3, "mean_absolute_difference_in_changes_between_members_as_percent_of_their_mean_size": 12.9}, "r²SCAN against HSE06": {"on_each_member's_sign": {"agree": 6, "disagree": 0}, "on_each_pair's_order": {"agree": 14, "disagree": 0, "too_close_to_tell": 1}, "mean_difference": 0.045, "mean_absolute_difference_as_percent_of_the_mean_size": 11.3, "mean_absolute_difference_in_changes_between_members_as_percent_of_their_mean_size": 10.9}, "r²SCAN+rVV10 against HSE06": {"on_each_member's_sign": {"agree": 3, "disagree": 0, "too_close_to_tell": 2}, "on_each_pair's_order": {"agree": 9, "disagree": 0, "too_close_to_tell": 1}, "mean_difference": 0.058, "mean_absolute_difference_as_percent_of_the_mean_size": 13.6, "mean_absolute_difference_in_changes_between_members_as_percent_of_their_mean_size": 12.0}, "RPBE against HSE06": {"on_each_member's_sign": {"agree": 3, "disagree": 2}, "on_each_pair's_order": {"agree": 9, "disagree": 0, "too_close_to_tell": 1}, "mean_difference": 0.208, "mean_absolute_difference_as_percent_of_the_mean_size": 48.6, "mean_absolute_difference_in_changes_between_members_as_percent_of_their_mean_size": 19.8}}}, {"quantity": "the top's height over the separated reactants, with the site neutral, any molecule in the gas and any carrier at the band edge of Si, in eV", "methods_and_checks": ["Plane-wave PAW DFT, with waves that fade out about a cutoff of 510 eV and end at 561, the one k-point (¼, ¼, ¼) and 0.01 eV of Gaussian smearing. A learned potential proposed each route, and r²SCAN and HSE06 each relaxed its ends and its elastic band, unless a member's note says otherwise. The other hybrids are single points on HSE06's path, and the other functionals on r²SCAN's. Each member has its own lowest route, so the partner atoms can differ, as well as what the series changes. A route has a start and an end. Each is this route's own local minimum, with the reactants or the products side by side, and their lowest form can lie well under it. Against 10 measured activation energies of H₂'s reaction with dangling bonds and of the H's loss, with zero-point terms, HSE06 was 0.35 eV off on average (16% of their size). That missed our marks, but beat predicting no change between like cases. The others' mean misses were: HISS 0.36 eV (17%), r²SCAN 0.39 eV (18%). At the Si and Ge of a channel, its barriers counted from H₂ in the gas were on average 0.33 eV too low (21%), and its energies to free an H atom 0.48 eV too high (18%). Some of the measured barriers count from H₂ dissolved in the oxide, which could move that first error by 0.1 eV (6%) either way. Those are all in Si, SiGe, SiC or SiO₂, and no other material's, passivant's or step's energy was checked."], "members": [{"member": "HCl", "note": "The step is Si–Si + HCl → Si–Cl + H–Si.", "HSE06": 1.75, "HISS": 1.77, "r²SCAN": 1.37, "r²SCAN+rVV10": 1.07, "RPBE": 2.24}, {"member": "HF", "note": "The step is Si–Si + HF → Si–F + H–Si. In HSE06 and r²SCAN the program warned that an end may lie above its minimum, which would make the barrier from it too low. In HSE06 the path dips at least 0.10 eV under its start on that side of the top, so the barrier from that dip is higher. In r²SCAN another route's start, with the reactants placed otherwise, lies 0.14 eV under this one's, so the barrier from there is that much higher.", "HSE06": 1.73, "HISS": 1.81, "r²SCAN": 1.39, "r²SCAN+rVV10": 1.24, "RPBE": 1.87}, {"member": "H₂", "note": "The step is Si–Si + H₂ → Si–H + H–Si.", "HSE06": 2.04, "HISS": 2.18, "r²SCAN": 1.93, "r²SCAN+rVV10": 1.83, "RPBE": 2.21}, {"member": "H₂O", "note": "The step is Si–Si + H₂O → Si–OH + H–Si.", "HSE06": 1.85, "HISS": 1.95, "r²SCAN": 1.58, "r²SCAN+rVV10": 1.38, "RPBE": 2.18}, {"member": "NH₃", "note": "The step is Si–Si + NH₃ → Si–NH₂ + H–Si. In HSE06 and r²SCAN the program warned that an end may lie above its minimum, which would make the barrier from it too low. In HSE06 the path passes a well of at least 0.35 eV, so it is more than one step, and only one of its tops was climbed. In HSE06 the path dips at least 0.35 eV under its start on that side of the top, so the barrier from that dip is higher. In r²SCAN the path passes a well of at least 0.32 eV, so it is more than one step, and only one of its tops was climbed. In r²SCAN the path dips at least 0.32 eV under its start on that side of the top, so the barrier from that dip is higher.", "HSE06": 2.18, "HISS": 2.25, "r²SCAN": 1.96, "r²SCAN+rVV10": 1.71, "RPBE": 2.68}], "agreement": {"margin": 0.05, "all methods": {"on_each_member's_sign": {"agree": 5, "disagree": 0}, "on_each_pair's_order": {"agree": 5, "disagree": 3, "too_close_to_tell": 2}}, "HISS against HSE06": {"on_each_member's_sign": {"agree": 5, "disagree": 0}, "on_each_pair's_order": {"agree": 9, "disagree": 0, "too_close_to_tell": 1}, "mean_difference": 0.082, "mean_absolute_difference_as_percent_of_the_mean_size": 4.3, "mean_absolute_difference_in_changes_between_members_as_percent_of_their_mean_size": 22.7}, "r²SCAN against HSE06": {"on_each_member's_sign": {"agree": 5, "disagree": 0}, "on_each_pair's_order": {"agree": 8, "disagree": 0, "too_close_to_tell": 2}, "mean_difference": -0.264, "mean_absolute_difference_as_percent_of_the_mean_size": 13.8, "mean_absolute_difference_in_changes_between_members_as_percent_of_their_mean_size": 55.5}, "r²SCAN+rVV10 against HSE06": {"on_each_member's_sign": {"agree": 5, "disagree": 0}, "on_each_pair's_order": {"agree": 8, "disagree": 1, "too_close_to_tell": 1}, "mean_difference": -0.464, "mean_absolute_difference_as_percent_of_the_mean_size": 24.3, "mean_absolute_difference_in_changes_between_members_as_percent_of_their_mean_size": 80.7}, "RPBE against HSE06": {"on_each_member's_sign": {"agree": 5, "disagree": 0}, "on_each_pair's_order": {"agree": 6, "disagree": 1, "too_close_to_tell": 3}, "mean_difference": 0.326, "mean_absolute_difference_as_percent_of_the_mean_size": 17.1, "mean_absolute_difference_in_changes_between_members_as_percent_of_their_mean_size": 87.4}}}]}